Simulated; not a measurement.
{"formula": "GaSnBr3", "space_group": "R3c", "property": "orbital make-up of the electronic states", "method": {"name": "r²SCAN+rVV10, with Löwdin's projections of the states", "program": "our DFT code", "known_error": "In our tests on 61 crystals, our DFT code and VASP agreed within 0.05 eV on a centre and 1 point on a share nine times in ten, but another choice of orbitals often changes a share by 10 to 60% of itself, and typically moves a centre by 0.1 eV, or by 0.3 for an early metal's d and 0.7 for a metal's p."}, "notes": ["Our DFT code projects the states on free atoms' orbitals, made orthogonal by Löwdin's method, and our own script averages over energy, so counts and shares are approximate.", "A shell's centre is the mean energy of the middle 80% of its filled states, over all its element's atoms, and its marks are the means around their 10% and 90% points. Its count includes its share of the bonds, so a formally empty shell has one too.", "Energies are from the valence-band top, and states are counted down to −17 eV. A shell may have gaps between its marks, so its centre is a mean and needn't be a level. Weight in a distant band can pull a mark far out, and the centre too.", "The shares of the highest filled and the lowest empty state are means over any states that are degenerate with them. Those within 0.3 eV can differ, since a flatter band nearby can outweigh that state.", "The rest of the states lies in shells that aren't named, such as most elements' outer s, or in no orbital, as between the atoms.", "These states are calculated without spin–orbit coupling, which would split Br 4p and Sn 5p.", "The remaining notes are on the crystal's structure and ground state.", "The gap of a halide in r²SCAN+rVV10 is typically 25 to 35% too narrow, by our tests."], "caution": "The crystal's structure or ground state is in some doubt; see the notes after the results.", "structure": {"cell": {"a": 8.362, "c": 16.401}, "sites": [["Ga", "6a", 0, 0, 0], ["Sn", "6a", 0, 0, 0.2332], ["Br", "18b", 0.0791, 0.4037, 0.2934]], "relaxed_in": "r²SCAN+rVV10", "starting_structure": "a calculated one from the Alexandria database"}, "values": {"filled_shells": {"Ga 4s": {"electrons_per_atom": 1.9, "centre_eV": -2.83, "lower_mark_eV": -4.8, "upper_mark_eV": -0.3}, "Ga 4p": {"electrons_per_atom": 0.9, "centre_eV": null, "lower_mark_eV": null, "upper_mark_eV": -0.9}, "Sn 5s": {"electrons_per_atom": 1.9, "centre_eV": -4.92, "lower_mark_eV": -7.5, "upper_mark_eV": -0.5}, "Sn 5p": {"electrons_per_atom": 1.5, "centre_eV": null, "lower_mark_eV": null, "upper_mark_eV": -1.0}, "Br 4p": {"electrons_per_atom": 5.3, "centre_eV": -2.07, "lower_mark_eV": -4.2, "upper_mark_eV": -0.6}}, "shares_within_0.3_eV_of_the_valence_band_top_percent": {"Br 4p": 59, "Ga 4s": 26, "Sn 5s": 8, "Sn 5p": 4, "Ga 4p": 2, "the rest": 1}, "shares_within_0.3_eV_of_the_conduction_band_bottom_percent": {"Sn 5p": 56, "Ga 4p": 20, "Br 4p": 12, "Sn 5s": 1, "Ga 4s": 1, "the rest": 10}, "shares_of_the_highest_filled_state_percent": {"Br 4p": 72, "Ga 4s": 16, "Sn 5s": 10, "Sn 5p": 1}, "shares_of_the_lowest_empty_state_percent": {"Sn 5p": 50, "Ga 4p": 27, "Br 4p": 10, "Sn 5s": 1, "Ga 4s": 1, "the rest": 12}}, "ground_state": {"method": "r²SCAN+rVV10", "program": "our DFT code", "energy_above_hull_meV_per_atom": 101, "magnetic_order": "none"}, "notes_on_the_results": {"notes": ["Part of Ga 4p lies far down, among the s bands, which pull its lower mark down to −14.5 eV, and can pull its centre too, which comes out at −4.02 eV, so neither is given as a value.", "Part of Sn 5p lies far down, among the s bands, which pull its lower mark down to −13.7 eV, and can pull its centre too, which comes out at −3.85 eV, so neither is given as a value.", "The remaining notes are on the crystal's structure and ground state.", "The crystal's relaxation moved far from the starting structure.", "Learned potentials relaxed some other structures of this formula and put them higher, and DFT didn't calculate them, so one may still be lower."]}, "run_times": {"this_property": ["Our DFT code, r²SCAN+rVV10 single point with density of states (10 atoms, 4×4×4 k-mesh, 9×9×9 k-mesh for the density of states): 30 s on 16 vCPUs (Intel Xeon)."]}}